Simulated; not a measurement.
{"formula": "Tl4Mg3MnF12", "space_group": "Im-3m", "property": "refractive index and optical absorption", "method": {"name": "r²SCAN+U by independent particles, moved to HSE06's gap, without excitons, local fields, phonons or spin–orbit coupling", "program": "dft", "known_error": "We have no test on magnets, and in our tests on 54 other crystals with direct gaps over 1.2 eV, it missed the refractive index measured below the gap by 3% on average."}, "notes": ["In a magnet one shift for all transitions is crude, and those within an ion's own shell, which colour many such crystals, are missing. If p, d or f levels of Tl form a band edge, spin–orbit coupling mixes them, which can brighten a weak or forbidden transition, though not one that parity forbids.", "Spin–orbit coupling, which is left out, narrows the band gap by an estimated 0.19 eV, and may move the onsets by as much.", "The onsets share the error of HSE06's gap. In our tests on 44 magnetic insulators of 3d metals, HSE06 missed the measured gap, mostly an edge of absorption, by 0.7 eV on average, and was usually too wide.", "The remaining notes are on the crystal's structure and ground state.", "In our tests on five chlorides and bromides, the gap in r²SCAN with a U was up to 1.5 eV too narrow. We have tested no fluoride, whose gap may be several eV too narrow.", "With spin–orbit coupling a gap in r²SCAN+U is usually too narrow, so it needn't be nearer the real one than the gap without.", "r²SCAN+U can choose the wrong magnetic order, or give one to a crystal that really has none."], "caution": "The crystal's structure or ground state is in some doubt; see the notes after the results.", "values": {"refractive_index_at_long_wavelengths": 1.76, "electronic_permittivity": 3.08, "refractive_index_at_589_nm": 1.78, "abbe_number": 38, "onset_of_direct_absorption_at_1_per_μm_eV": 5.5, "onset_above_band_gap_eV": 0.56, "onset_of_direct_absorption_at_10_per_μm_eV": 5.85, "direct_absorption_at_589_nm_per_μm": 0, "efficiency_of_an_ideal_solar_cell_0.5_μm_thick_by_direct_absorption_percent": 0.0}, "structure": {"cell": {"a": 8.241}, "sites": [["Tl", "8c", 0.25, 0.25, 0.25], ["Mg", "6b", 0, 0.5, 0.5], ["Mn", "2a", 0, 0, 0], ["F", "12d", 0.25, 0, 0.5], ["F", "12e", 0.2588, 0, 0]], "relaxed_in": "r²SCAN+U (U = 1.7 eV on Mn)", "starting_structure": "a calculated one from the Alexandria database"}, "ground_state": {"method": "r²SCAN+U", "program": "dft", "energy_above_hull_meV_per_atom": 2, "magnetic_order": "ferromagnetic", "kind_of_order_is_decided_in_this_method": false}, "notes_on_the_results": {"notes": ["Every transition is moved up by 1.01 eV, which makes the least direct gap 5.02 eV, as in HSE06. The band gap in HSE06 is 4.94 eV, and without phonons nothing is absorbed between the two. The calculated cell is nearly 4 copies of a smaller one, whose bands it folds together, so the least direct gap here may be an indirect gap of that smaller cell.", "The transition across r²SCAN+U's least direct gap, at H in this cell's folded zone, is forbidden or nearly so: its Kane energy 2|p|²/m is under 0.01 eV. The first transition at that point whose mean Kane energy is 1 eV or more lies 0.43 eV higher.", "Direct absorption that is under 1 per μm, but can still matter in a thick piece, begins at the least direct gap of 5.02 eV.", "Up to 12 eV, the mean ε₂, smoothed by 0.1 eV, has peaks of 3.7 at 7.2 eV, 3.3 at 8.4 eV and 6.8 at 9.5 eV.", "The remaining notes are on the crystal's structure and ground state.", "The magnetic order is undecided, since the lowest states are too close to rank with confidence. The spins lie 7.1 Å or more apart and hardly couple, so they would be paramagnetic at all but the lowest temperatures.", "The gap depends on the order: in r²SCAN+U and on the same k-points, another state, with opposed spins and no net moment, has a gap that is 0.09 eV wider."]}, "run_times": {"this_property": ["HSE06 single point with band energies (20 atoms, 3×3×3 k-mesh, bands at 3 k-points, spin-polarised): 31 s on 16 vCPUs (Intel Xeon).", "r²SCAN+U single point with independent-particle optics (20 atoms, 6×6×6 k-mesh, 159 bands, k·p interpolation between the k-points, spin-polarised): 2.0 min on 4 vCPUs (Intel Xeon).", "r²SCAN+U single point with independent-particle optics (20 atoms, 6×6×6 k-mesh, 1 k-point for the optics, 40 empty bands, spin-polarised): 26 s on 16 vCPUs (Intel Xeon).", "Together these used 23 vCPU-minutes."]}}